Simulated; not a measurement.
{"formula": "Ag2SnSe2", "space_group": "C2/c", "property": "relaxed structure and formation energy", "method": {"name": "r²SCAN+rVV10", "program": "dft"}, "notes": ["The values with spin–orbit coupling rest on a further run, with no atom moved. All the others leave it out.", "The hull is built from a list of measured and predicted phases of these elements, in the same method. Most of those were relaxed by a learned potential and then loosely by DFT, which in a few left the potential's cell as it was.", "In our tests the cohesive energies of 22 transition metals missed by 0.4 eV per atom on average, and a compound carries its elements' errors in proportion.", "A label such as Se1 counts that element's sites, in the structure's order.", "The formation energy is relative to fcc Ag, grey Sn and trigonal Se.", "Our list of phases has no other structure of this formula, so none was compared.", "r²SCAN+rVV10 puts Cu's and Ag's filled d levels too high, so such a compound's gap is typically 0.6 to 1.1 eV too narrow, and can close."], "caution": "Some of these results are doubtful; see the notes after them.", "structure": {"cell": {"a": 8.434, "b": 12.819, "c": 5.912, "beta": 130.03}, "sites": [["Ag", "8f", 0.1839, 0.0373, 0.0605], ["Sn", "4e", 0, 0.3623, 0.25], ["Se", "4e", 0, 0.1395, 0.25], ["Se", "4e", 0, 0.6464, 0.25]], "relaxed_in": "r²SCAN+rVV10", "before_relaxation": {"source": "a calculated one from the Alexandria database", "space_group": "C2/c", "cell": {"a": 8.7, "b": 12.942, "c": 6.016, "beta": 129.21}, "sites": [["Ag", "8f", 0.1816, 0.0341, 0.0696], ["Sn", "4e", 0, 0.3723, 0.25], ["Se", "4e", 0, 0.1396, 0.25], ["Se", "4e", 0, 0.6316, 0.25]]}}, "values": {"formation_energy_eV_per_atom": -0.121, "energy_above_hull_meV_per_atom": 164, "cohesive_energy_eV_per_atom": 3.16, "band_gap_eV": 0.0, "states_at_fermi_level_per_eV_per_atom": 0.02, "unenhanced_sommerfeld_coefficient_mJ_per_K2_per_mol_of_atoms": 0.05, "density_g_per_cm3": 6.68, "volume_Å3_per_atom": 24.47, "magnetic_order": "none", "formation_energy_with_spin_orbit_eV_per_atom": -0.116, "band_gap_with_spin_orbit_eV": 0.0, "states_at_fermi_level_with_spin_orbit_per_eV_per_atom": 0.02, "dimensions_of_bonding": 3, "is_polar": false, "nearest_neighbours_Å": {"Ag–Se": 2.54, "Sn–Se": 2.86}, "neighbours": {"Ag": "3 Se (1 at 2.54, 1 at 2.69 and 1 at 2.76 Å), 4 Ag (1 at 2.86, 1 at 2.91 and 2 at 3.11 Å) and 1 Sn at 3.09 Å", "Sn": "5 Se (1 at 2.86, 2 at 2.96 and 2 at 3.24 Å) and 2 Ag at 3.09 Å [1 more Se at 3.64 Å]", "Se1": "4 Ag (2 at 2.69 and 2 at 2.76 Å) and 3 Sn (1 at 2.86 and 2 at 3.24 Å)", "Se2": "2 Ag at 2.54 Å (113° apart) and 2 Sn at 2.96 Å"}, "lowest_mixture_of_other_formulas": [{"formula": "AgSnSe2", "space_group": "R-3m", "share_of_atoms": 0.8, "formation_energy_eV_per_atom": -0.357, "structure_is_from": "the Materials Project"}, {"formula": "Ag", "share_of_atoms": 0.2}], "energy_above_that_mixture_meV_per_atom": 164}, "notes_on_the_results": {"notes": ["DFT reaches this structure both by itself and after a learned potential has taken the relaxation's first steps. No distortion of lower symmetry was looked for, except any that an order of spins or orbitals brings, so the crystal may be unstable against one.", "The states at the Fermi level are averaged over about 0.1 eV. Its bands overlap so little that this average may be what gives it most of them, so they and the Sommerfeld coefficient are only rough.", "Through its 3 Se, Ag shares edges with 1 Ag and 1 Sn, and corners with 5 Ag (Ag–Se–Ag 65 to 123°) and 6 Sn. Through its 5 Se, Sn shares edges with 2 Ag and 2 Sn, and corners with 12 Ag and 4 Sn (Sn–Se–Sn 176 to 179°).", "No lower state came from starting with parallel spins.", "It has no gap, as the valence and conduction bands overlap, by at least 0.13 eV.", "With spin–orbit coupling it has no gap, as the valence and conduction bands overlap by at least 0.14 eV. Without it there is none, as they overlap by at least 0.13 eV. The two overlaps come from different k-points, so a change in them needn't all be the coupling's."], "on_the_method": {"known_error": "On compounds with a large volume per atom in our tests, it missed measured formation enthalpies by 0.06 eV per atom and volumes by 1.7% on average. Its competing phases and elements may have used any of our builds. Put on one zero, their energies agreed within 0.13 meV per atom in nine of ten, but about one magnetic run in fifty ended in another state."}}, "run_times": {"relaxation_and_ground_state": ["The learned potential PET-MAD, first guess at the structure, which DFT may not use (10 atoms): 8 s on 4 vCPUs (Intel Xeon).", "r²SCAN+rVV10 single point, 3 runs (10 atoms): from 13 s (144 k-points, light settings) to 20 s (45 k-points, spin-polarised) on 4 vCPUs (Intel Xeon), summing to 51 s.", "r²SCAN+rVV10 single point, 5 runs (10 atoms): from 7 s (144 k-points, spin-polarised, light settings) to 20 s (360 k-points) on 16 vCPUs, summing to 57 s.", "r²SCAN+rVV10 relaxation, 2 runs (10 atoms, 7 steps): 7 s (36 k-points) and 11 s (75 k-points) on 16 vCPUs.", "r²SCAN+rVV10 single point with band energies, 3 runs (10 atoms, 200 k-points): from 7 s to 14 s (both of those: bands at 25 k-points) on 16 vCPUs, summing to 33 s.", "r²SCAN+rVV10 single point with density of states (10 atoms, 75 k-points, 600-point k-mesh for the density of states): 10 s on 16 vCPUs (AMD EPYC).", "r²SCAN+rVV10+SOC single point with density of states (10 atoms, 75 k-points, 600-point k-mesh for the density of states): 53 s on 16 vCPUs (Intel Xeon).", "r²SCAN+rVV10+SOC single point with band energies (10 atoms, 75 k-points, bands at 14 k-points): 20 s on 16 vCPUs (Intel Xeon).", "Together these used 55 vCPU-minutes."]}}